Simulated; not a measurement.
{"formula": "MgCuGe", "space_group": "P4/nmm", "property": "electric field gradients and quadrupole couplings", "method": {"name": "r²SCAN", "program": "dft", "known_error": "In our tests on 74 crystals, 83 quadrupole couplings of various elements lay typically 10% from the measured ones, and within 25% four times in five, though small ones can be far off."}, "notes": ["The gradients are for atoms at rest. Vzz is the tensor's principal value of largest size. A coupling is the size of eQVzz/h, for the isotope's tabulated quadrupole moment Q (Stone, IAEA, INDC(NDS)-0833, 2021)."], "caution": "Some of these results are doubtful; see the notes after them.", "values": {"sites": {"Mg": {"Vzz_1e21_V_per_m2": -0.72, "asymmetry": 0.0, "isotope": "25Mg", "quadrupole_coupling_size_MHz": 3.47, "highest_NQR_line_MHz": 1.04}, "Cu": {"Vzz_1e21_V_per_m2": 0.44, "asymmetry": 0.0, "Vzz_axis": "along c", "isotope": "63Cu", "quadrupole_coupling_size_MHz": 2.31, "highest_NQR_line_MHz": 1.16}, "Ge": {"Vzz_1e21_V_per_m2": -3.69, "asymmetry": 0.0, "isotope": "73Ge", "quadrupole_coupling_size_MHz": 17.5, "highest_NQR_line_MHz": 2.91}}}, "structure": {"origin_choice": 2, "cell": {"a": 3.957, "c": 6.266}, "sites": [["Mg", "2c", 0.25, 0.25, 0.3223], ["Cu", "2a", 0.75, 0.25, 0], ["Ge", "2c", 0.25, 0.25, 0.7578]], "relaxed_in": "r²SCAN", "starting_structure": "a calculated one from the Alexandria database"}, "ground_state": {"method": "r²SCAN", "program": "dft", "energy_above_hull_meV_per_atom": 7, "magnetic_order": "none"}, "notes_on_the_results": {"notes": ["At Cu, a coarser mesh of k-points changes the gradient by 5%.", "By Löwdin's projections, Cu's d orbitals hold 9.74 electrons, and dxy + dx²−y² − (dxz + dyz)/2 − dz² is +0.02, with z along the axis of Vzz. These counts move charge from anions to cations, so they compare only between sites with like neighbours, and to about 0.03 electron. A positive imbalance makes Vzz more positive, but uneven p orbitals, which aren't counted, often outweigh it.", "At Mg and Ge, a coarser mesh of k-points may change the gradient by up to a quarter, or by 0.04 × 10²¹ V/m² where it is small."]}, "run_times": {"this_property": ["r²SCAN single point with electric field gradients (6 atoms, 4,046 k-points): 10 s on 16 vCPUs (AMD EPYC).", "r²SCAN single point with electric field gradients (6 atoms, 1,792 k-points): 20 s on 4 vCPUs (AMD EPYC).", "r²SCAN single point (6 atoms, 968 k-points): 19 s on 4 vCPUs (AMD EPYC).", "Together these used 5.3 vCPU-minutes."]}}